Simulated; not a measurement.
{"formula": "U2RuPt3Si4", "space_group": "P-4m2", "property": "electric field gradients and quadrupole couplings", "method": {"name": "r²SCAN", "program": "dft", "known_error": "These runs use the DFT code's usual PAW data, as the ground state did."}, "notes": ["The gradients are for atoms at rest. Vzz is the tensor's principal value of largest size. A coupling is the size of eQVzz/h, for the isotope's tabulated quadrupole moment Q (Stone, IAEA, INDC(NDS)-0833, 2021). A site's number counts its element's sites in the structure's order.", "Spin–orbit coupling is left out, which can move the gradients at and beside U and Pt. In our tests it moved some heavy elements' by next to nothing, and Bi's in Bi₂Se₃ by over half.", "The gradients are those of the magnetic state, whose order, uneven filling of the orbitals or slight distortion can give a site a gradient or an asymmetry that the structure's symmetry forbids. Where it makes a site's atoms differ, the largest is given. An NQR line leaves out the hyperfine field of that order, which would split it.", "The remaining notes are on the crystal's structure and ground state.", "A partly filled 5f shell has several states in r²SCAN, and a calculation can end in one that is up to 0.1 eV per atom above the lowest, with another gap and another ranking of the magnetic orders. In our tests, r²SCAN's volumes for metals with moments on uranium ran from 4% too small to 7% too large.", "DFT can miss strong correlation in the 5f bands of uranium, so the real states at the Fermi level may be quite different.", "r²SCAN can give a metal moments that are too large, or that the real one lacks, and can choose the wrong order."], "caution": "Some of these results are doubtful; see the notes after them.", "values": {"sites": {"U": {"Vzz_1e21_V_per_m2": null}, "Ru": {"Vzz_1e21_V_per_m2": -10.8, "asymmetry": 0.0, "isotope": "101Ru", "quadrupole_coupling_size_MHz": 120, "highest_NQR_line_MHz": 36.1}, "Pt1": {"Vzz_1e21_V_per_m2": -12.5, "asymmetry": 0.01, "Vzz_axis": "along c"}, "Pt2": {"Vzz_1e21_V_per_m2": -2.58, "asymmetry": 0.77, "Vzz_axis": "at right angles to c"}, "Si1": {"Vzz_1e21_V_per_m2": -2.54, "asymmetry": 0.03}, "Si2": {"Vzz_1e21_V_per_m2": -2.44, "asymmetry": 0.02}, "Si3": {"Vzz_1e21_V_per_m2": 1.33, "asymmetry": 0.1}}}, "structure": {"cell": {"a": 4.181, "c": 9.815}, "sites": [["U", "2g", 0, 0.5, 0.2508], ["Ru", "1a", 0, 0, 0], ["Pt", "1b", 0.5, 0.5, 0], ["Pt", "2g", 0, 0.5, 0.6227], ["Si", "1c", 0.5, 0.5, 0.5], ["Si", "1d", 0, 0, 0.5], ["Si", "2g", 0, 0.5, 0.8676]], "relaxed_in": "r²SCAN", "starting_structure": "a calculated one from the Alexandria database"}, "ground_state": {"method": "r²SCAN", "program": "dft", "energy_above_hull_meV_per_atom": 0, "magnetic_order": "antiferromagnetic"}, "notes_on_the_results": {"notes": ["In 10²¹ V/m², Vzz comes out as +7.95 (asymmetry 0.37) at U. That isn't given as a value, since the f shell may be partly filled, and this calculation can't be relied on for which of its orbitals are filled.", "By Löwdin's projections in the DFT code, Pt1's d orbitals hold 8.84 electrons, and dxy + dx²−y² − (dxz + dyz)/2 − dz² is −0.08, with z along the axis of Vzz; Pt2's d orbitals hold 8.87 electrons, and dxy + dx²−y² − (dxz + dyz)/2 − dz² is +0.02, with z along the axis of Vzz. These counts move charge from anions to cations, so they compare only between sites with like neighbours, and to about 0.03 electron. A positive imbalance makes Vzz more positive, but uneven p orbitals, which aren't counted, often outweigh it.", "The gradient at Pt1 and Pt2 is what is left of large parts that cancel.", "At Ru, Si1, Si2 and Si3, a coarser mesh of k-points may change the gradient by up to a quarter, or by 0.04 × 10²¹ V/m² where it is small.", "We haven't compared a gradient at Pt1 and Pt2 with measurement, so the known error doesn't cover it.", "The remaining notes are on the crystal's structure and ground state.", "The ground state's moments on uranium are the spins alone, without the orbital moments that spin–orbit coupling brings. The real moments on uranium, and their order, may be quite different, and in many such metals they vanish."]}, "run_times": {"this_property": ["r²SCAN single point with electric field gradients (20 atoms, 576 k-points, spin-polarised): 8.3 min on 16 vCPUs (Intel Xeon).", "r²SCAN single point with electric field gradients on a coarser k-mesh as a check (20 atoms, 294 k-points, spin-polarised): 18 min on 4 vCPUs (Intel Xeon).", "r²SCAN single point (20 atoms, 294 k-points, spin-polarised): 4.1 min on 16 vCPUs (Intel Xeon).", "Together these used 4.5 vCPU-hours."]}}